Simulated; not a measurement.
{"formula": "AlPO4", "space_group": "P2_1", "property": "Pockels effect", "method": {"name": "r²SCAN perturbation theory for χ⁽²⁾, the Raman tensors, the Born charges and the vibrations at Γ, in a clamped cell at 0 K and at low optical frequency", "program": "The DFT code for χ⁽²⁾, the Raman tensors and the refractive indices for the vibrations, the Born charges and the clamped permittivity for the crystal's structure, with our own scripts for combining those by Veithen, Gonze and Ghosez's formula", "known_error": "In our tests on ten bulk crystals with gaps over 1.5 eV in r²SCAN, a main entry was typically 16% from the measured one and 0.6 to 1.3 times it, but three or four times off against films of AlN and GaN, and other entries were rougher."}, "notes": ["r is in Voigt's notation, with x along a, y along b and z normal to both. Symmetry gives the entries that aren't listed, and all change sign in the inverted crystal.", "Each largest value is over all polarisations of the light and directions of the field. The field's sense, which isn't given, is the one that makes r positive, and its parts' signs follow that.", "A field E changes the refractive index n by −n³rE/2.", "The electrons' and the ions' parts are given for the six largest entries only.", "The remaining notes are on the crystal's structure and ground state.", "A real form can lie above another if it is made at high pressure or temperature. DFT can also misrank two forms, as r²SCAN puts rutile above anatase, and hcp Co above bcc.", "The gap in r²SCAN is typically 20 to 30% too narrow, by our tests."], "caution": "The crystal's structure or ground state is in some doubt; see the notes after the results.", "structure": {"cell": {"a": 4.982, "b": 8.299, "c": 5.09, "beta": 119.03}, "sites": [["Al", "2a", 0.0743, 0, 0.3319], ["P", "2a", 0.2536, 0.6258, 0.3234], ["O", "2a", 0.0687, 0.5162, 0.418], ["O", "2a", 0.1501, 0.7994, 0.308], ["O", "2a", 0.203, 0.5718, 1.0158], ["O", "2a", 0.4049, 0.1149, 0.4502]], "relaxed_in": "r²SCAN", "starting_structure": "a calculated one from the Materials Project"}, "values": {"largest_r_pm_per_V": 0.31, "largest_n3r_pm_per_V": 0.95, "largest_n3r_over_the_permittivity_along_the_field_pm_per_V": 0.25, "of_the_largest_r": {"light_polarised": "at θ = 62° from z and φ = 163° from x", "field": "at θ = 73° from z and φ = 106° from x", "electrons_part_pm_per_V": 0.21, "ions_part_pm_per_V": 0.1, "clamped_permittivity_along_the_field": 3.8, "vibrations_that_give_most": [{"frequency_cm-1": 431, "part_pm_per_V": 0.42, "kinetic_energy": "58% on O and 35% on Al"}, {"frequency_cm-1": 260, "part_pm_per_V": -0.34, "kinetic_energy": "96% on O"}]}, "of_the_largest_n3r_over_the_permittivity": {"light_polarised": "at θ = 62° from z and φ = 180° from x", "field": "along b", "refractive_index": 1.45, "r_pm_per_V": 0.31, "electrons_part_pm_per_V": 0.2, "ions_part_pm_per_V": 0.11, "clamped_permittivity_along_the_field": 3.79, "vibrations_that_give_most": [{"frequency_cm-1": 431, "part_pm_per_V": 0.47, "kinetic_energy": "58% on O and 35% on Al"}, {"frequency_cm-1": 260, "part_pm_per_V": -0.38, "kinetic_energy": "96% on O"}]}, "r_pm_per_V": {"r12": 0.22, "r41": -0.2, "r52": -0.17, "r63": -0.15, "r43": 0.1, "r61": 0.07, "r22": -0.04, "r32": -0.02}, "electrons_parts_pm_per_V": {"r12": 0.09, "r41": -0.14, "r52": -0.14, "r63": -0.14, "r43": 0.07, "r61": 0.09}, "ions_parts_pm_per_V": {"r12": 0.13, "r41": -0.06, "r52": -0.03, "r63": -0.01, "r43": 0.02, "r61": -0.02}, "refractive_indices_for_light_polarised": {"at θ = 48° from z and φ = 180° from x": 1.45, "at θ = 42° from z and φ = 0° from x": 1.452, "along b": 1.453}}, "measured": ["Measured on AlPO4 (berlinite, P3121): refractive index 1.524 (at 589 nm, in the basal plane).", "Measured on AlPO4 (rhombohedral): refractive index 1.5247 (single crystal, at 589 nm, in the basal plane, 298 K).", "Measured on AlPO4 (berlinite, P3121): refractive index 1.524 (single crystal, at 589 nm, in the basal plane, synthetic)."], "ground_state": {"method": "r²SCAN", "program": "dft", "energy_above_hull_meV_per_atom": 10, "magnetic_order": "none"}, "notes_on_the_results": {"notes": ["The electrons' response keeps r²SCAN's own gap, which is about 6.3 eV on its k-mesh, though a mesh can miss the band edges. The cell is clamped, as above its acoustic resonances, so the part that a piezoelectric strain adds is left out.", "An assumed error of 0.06 eV/Å² in the force constants could change the largest r by about 0.05 pm/V.", "The product n³r is largest for about the same light and field as r.", "An assumed error of 0.06 eV/Å² in the force constants could change the r in the largest n³r over the permittivity by about 0.05 pm/V.", "The structure was relaxed with older ones. The vibrations and the Born charges have the older ones too.", "The remaining notes are on the crystal's structure and ground state.", "The crystal lies 10 meV per atom above another structure of this formula, a measured one (COD 9010367) in space group P3_121."]}, "run_times": {"this_property": ["r²SCAN DFPT Γ-point phonons, permittivity and Born charges with their ground state (12 atoms, 48 k-points, further k-points of its own for the field's response): 69 s on 16 vCPUs (Intel Xeon).", "r²SCAN DFPT Raman tensors and χ⁽²⁾ with their ground state (12 atoms, 24 k-points, further k-points of its own for the field's response): 48 s on 16 vCPUs (Intel Xeon).", "Together these used 31 vCPU-minutes."]}}